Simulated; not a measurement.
{"formula": "Sr2ZnSnS5", "space_group": "Cmc2_1", "property": "electronic permittivity and Born charges", "method": {"name": "HSE06 perturbation theory, with the ions held, on the structure from r²SCAN", "program": "dft", "known_error": "In our tests of HSE06 on 19 crystals without moments, the electronic permittivity was typically 2% from the measured one, and at worst 35% too low."}, "notes": ["The indices and the reflectance, at normal incidence, hold well below the gap and above the vibrations, and the polarisability is by Clausius and Mossotti's relation. A single permittivity is a mean over directions, and the single index and the reflectance follow from the mean electronic permittivity. The principal indices are listed lowest first, and the birefringence is their spread.", "Tensors have x along a and y in the plane of a and b, and a Born tensor is that of the atom at its site's listed position, with a row for each direction of the field. An element's sites are numbered in the structure's order.", "The structure's stability wasn't tested in HSE06.", "The values leave out spin–orbit coupling."], "caution": "Some of these results are doubtful; see the notes after them.", "values": {"electronic_permittivity": 5.62, "refractive_index": 2.37, "principal_refractive_indices": [2.326, 2.348, 2.437], "birefringence": 0.111, "reflectance_below_the_gap": 0.165, "electronic_polarisability_Å3_per_formula_unit": 30.4, "electronic_permittivity_tensor": [[5.94, 0, 0], [0, 5.51, 0], [0, 0, 5.41]], "born_charges_e": [{"site": "Sr1", "mean": 2.66, "tensor": [[2.37, 0, 0], [0, 2.88, 0.29], [0, 0.34, 2.73]]}, {"site": "Sr2", "mean": 2.63, "tensor": [[2.49, 0, 0], [0, 2.65, -0.28], [0, 0.11, 2.75]]}, {"site": "Zn", "mean": 1.84, "tensor": [[2.05, 0, 0], [0, 1.86, 0.49], [0, 0.38, 1.61]]}, {"site": "Sn", "mean": 4.18, "tensor": [[5.61, 0, 0], [0, 3.76, -0.04], [0, -0.21, 3.17]]}, {"site": "S1", "mean": -2.13, "tensor": [[-2.32, 0, 0], [0, -2.48, -0.11], [0, 0.04, -1.58]]}, {"site": "S2", "mean": -2.41, "tensor": [[-3.14, 0, 0], [0, -1.67, 0.19], [0, 0.17, -2.41]]}, {"site": "S3", "mean": -2.44, "tensor": [[-2.97, 0, 0], [0, -2.09, -0.08], [0, -0.16, -2.25]]}, {"site": "S4", "mean": -2.13, "tensor": [[-2.05, 0, 0], [0, -2.33, 0.09], [0, 0.04, -2.01]]}, {"site": "S5", "mean": -2.21, "tensor": [[-2.04, 0, 0], [0, -2.57, 0.04], [0, 0.01, -2.01]]}]}, "structure": {"cell": {"a": 3.918, "b": 17.262, "c": 12.41}, "sites": [["Sr", "4a", 0, 0.1022, 0], ["Sr", "4a", 0, 0.1266, 0.3679], ["Zn", "4a", 0, 0.4403, 0.2404], ["Sn", "4a", 0, 0.215, 0.6543], ["S", "4a", 0, 0.0655, 0.6369], ["S", "4a", 0, 0.278, 0.0125], ["S", "4a", 0, 0.3017, 0.2956], ["S", "4a", 0, 0.3582, 0.6772], ["S", "4a", 0, 0.4983, 0.9002]], "relaxed_in": "r²SCAN", "starting_structure": "a calculated one from the Alexandria database"}, "ground_state": {"method": "r²SCAN", "program": "dft", "energy_above_hull_meV_per_atom": 44, "magnetic_order": "none"}, "notes_on_the_results": {"notes": ["Those differ slightly, which adds to the error of any difference between the runs, and can by itself fail a check.", "The field's k-mesh was a little too coarse. So HSE06's response is corrected by two thirds of the change that r²SCAN shows from that mesh to a converged one, since HSE06's electronic permittivity changed by about that share in our tests. Uncorrected, the mean electronic permittivity is 5.49.", "Where the gap without exact exchange is narrow or closed, as it is here, HSE06's electronic permittivity can be far off.", "The remaining notes are on the crystal's structure and ground state.", "At its size, the gap in r²SCAN is typically 20 to 40% too narrow, by our tests, and can be under half the real one."]}, "run_times": {"this_property": ["HSE06 single point (18 atoms, 20 k-points): 63 s on 16 vCPUs (Intel Xeon).", "HSE06 DFPT permittivity and Born charges with their ground state (18 atoms, 20 k-points): 31 min on 32 vCPUs (Intel Xeon).", "r²SCAN DFPT permittivity and Born charges with their ground state (18 atoms, 20 k-points): 2.0 min on 16 vCPUs (Intel Xeon).", "r²SCAN DFPT permittivity and Born charges with their ground state (18 atoms, 81 k-points, further k-points of its own for the field's response): 3.2 min on 16 vCPUs (Intel Xeon).", "Together these used 18 vCPU-hours."]}}